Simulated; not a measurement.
{"formula": "Cs2HgNbBr6", "space_group": "R-3m", "property": "electric field gradients and quadrupole couplings", "method": {"name": "r²SCAN+rVV10", "program": "dft", "known_error": "These runs use the DFT code's usual PAW data, as the ground state did."}, "notes": ["The gradients are for atoms at rest. Vzz is the tensor's principal value of largest size. A coupling is the size of eQVzz/h, for the isotope's tabulated quadrupole moment Q (Stone, IAEA, INDC(NDS)-0833, 2021). A site's number counts its element's sites in the structure's order.", "Spin–orbit coupling is left out, which can move the gradients at and beside Hg. In our tests it moved some heavy elements' by next to nothing, and Bi's in Bi₂Se₃ by over half.", "We haven't compared a gradient at Hg with measurement, so the known error doesn't cover it.", "The remaining notes are on the crystal's structure and ground state.", "Without a U, the gap in r²SCAN+rVV10 of a compound with moments on an open d shell can be several times too narrow.", "r²SCAN+rVV10 can choose the wrong magnetic order, or give one to a crystal that really has none."], "caution": "The crystal's structure or ground state is in some doubt; see the notes after the results.", "structure": {"cell": {"a": 7.508, "c": 52.114}, "sites": [["Cs", "6c", 0, 0, 0.1373], ["Cs", "6c", 0, 0, 0.3046], ["Hg", "6c", 0, 0, 0.4155], ["Nb", "3a", 0, 0, 0], ["Nb", "3b", 0, 0, 0.5], ["Br", "18h", 0.1616, 0.8384, 0.0288], ["Br", "18h", 0.162, 0.838, 0.4712]], "relaxed_in": "r²SCAN+rVV10", "starting_structure": "a calculated one from the Alexandria database"}, "values": {"sites": {"Cs1": {"Vzz_1e21_V_per_m2": 4.78, "asymmetry": 0.45, "isotope": "133Cs", "quadrupole_coupling_size_MHz": 0.397, "highest_NQR_line_MHz": 0.083}, "Cs2": {"Vzz_1e21_V_per_m2": 4.79, "asymmetry": 0.44, "isotope": "133Cs", "quadrupole_coupling_size_MHz": 0.397, "highest_NQR_line_MHz": 0.083}, "Hg": {"Vzz_1e21_V_per_m2": -4.7, "asymmetry": 0.14, "Vzz_axis": "along c", "isotope": "201Hg", "quadrupole_coupling_size_MHz": 44.0, "highest_NQR_line_MHz": 22.1}, "Nb1": {"Vzz_1e21_V_per_m2": 13.6, "asymmetry": 0.04, "isotope": "93Nb", "quadrupole_coupling_size_MHz": 106, "highest_NQR_line_MHz": 17.6}, "Nb2": {"Vzz_1e21_V_per_m2": 13.0, "asymmetry": 0.0, "isotope": "93Nb", "quadrupole_coupling_size_MHz": 100, "highest_NQR_line_MHz": 16.7}, "Br1": {"Vzz_1e21_V_per_m2": 17.9, "asymmetry": 0.4, "isotope": "79Br", "quadrupole_coupling_size_MHz": 134, "highest_NQR_line_MHz": 68.5}, "Br2": {"Vzz_1e21_V_per_m2": 17.0, "asymmetry": 0.49, "isotope": "79Br", "quadrupole_coupling_size_MHz": 127, "highest_NQR_line_MHz": 66.0}}}, "ground_state": {"method": "r²SCAN+rVV10", "program": "dft", "energy_above_hull_meV_per_atom": 115, "magnetic_order": "ferromagnetic", "kind_of_order_is_decided_in_this_method": false}, "notes_on_the_results": {"notes": ["The gradients are those of the magnetic state, whose order, uneven filling of the orbitals or slight distortion can give a site a gradient or an asymmetry that the structure's symmetry forbids. Where it makes a site's atoms differ, the largest is given. Vzz runs from +16.9 to +17.9 at Br1 and from +15.9 to +17.0 at Br2. An NQR line leaves out the hyperfine field of that order, which would split it.", "The remaining notes are on the crystal's structure and ground state.", "The crystal's strongest bonds, judged by their lengths, formed layers before its relaxation, and now form a three-dimensional network.", "The magnetic order is undecided, since the lowest states are too close to rank with confidence. The spins lie 7.4 Å or more apart and hardly couple, so they would be paramagnetic at all but the lowest temperatures.", "A distortion to a lower symmetry strains the crystal by up to 2.1% and shifts atoms by up to 0.08 Å, which is averaged out in the structure that is given."]}, "run_times": {"this_property": ["r²SCAN+rVV10 single point with electric field gradients (20 atoms, 50 k-points, spin-polarised): 51 s on 16 vCPUs (Intel Xeon)."]}}